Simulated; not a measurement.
{"formula": "NiC2O4", "space_group": "P2_1/c", "property": "Bader charges", "method": {"name": "r²SCAN+U (U = 2.4 eV on Ni), with Bader's analysis of the density", "program": "our DFT code", "known_error": "In our tests on over 100 crystals, our DFT code's and VASP's mean charges of an element differed by 0.01 e in the median, and by about 0.3 e at most, in perchlorates, where our DFT code's match a calculation with all the electrons."}, "notes": ["A Bader charge is not an oxidation state: in a salt it's usually smaller, and in an alloy it also counts how the atoms share the space.", "Our own script averages the atoms' charges, and gives any maximum of the density on a bond between two like atoms of a non-metal or metalloid to those atoms.", "The remaining notes are on the crystal's structure and ground state.", "In our tests on oxides of divalent Mn or Ni, the gap in r²SCAN with a U was mostly too narrow, by up to 1.8 eV.", "r²SCAN+U can choose the wrong magnetic order, or give one to a crystal that really has none."], "values": {"mean_charges_e": {"Ni": 1.41, "C": 1.78, "O": -1.24}, "mean_basin_volumes_Å3": {"Ni": 9.4, "C": 3.7, "O": 13.0}}, "structure": {"cell": {"a": 5.306, "b": 4.984, "c": 6.007, "beta": 119.98}, "sites": [["Ni", "2a", 0, 0, 0], ["C", "4e", 0.4547, 0.122, 0.91], ["O", "4e", 0.197, 0.2074, 0.8194], ["O", "4e", 0.3572, 0.7195, 0.6331]], "relaxed_in": "r²SCAN+U (U = 2.4 eV on Ni)", "starting_structure": "a calculated one from the Materials Project"}, "ground_state": {"method": "r²SCAN+U", "program": "our DFT code", "energy_above_hull_meV_per_atom": 88, "magnetic_order": "antiferromagnetic"}, "run_times": {"this_property": ["Our DFT code, r²SCAN+U single point with Bader charges (28 atoms, 144 k-points, spin-polarised): 52 s on 16 vCPUs (AMD EPYC)."]}}